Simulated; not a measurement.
{"series": "recombinative desorption, as the cover of the other sites changes (reaction: Br* + H* → HBr(g); crystal: Ge; face: (001)-2×1; at neighbouring atoms of two dimers in one row (Ge–Br and Ge–H))", "what_changes": "the cover of the other sites", "about": "These values are gathered from the members' own records, and the series may have further members that aren't given here. A pair of members is compared in the methods that have both. The methods disagree on it if two put it in opposite orders, each by more than any stated margin, and it's otherwise too close to tell if one is within that margin. Signs are counted likewise. A percentage is null where the mean size is within the margin. Agreement between methods doesn't show that they're right.", "quantities": [{"quantity": "the largest rise on the whole way from the reactants to the products, any desorption included, in eV", "methods_and_checks": [{"for": ["H"], "about": "Plane-wave PAW DFT on slabs in the DFT code, with no zero-point terms. A learned potential proposed the structures, r²SCAN+rVV10 converged them, and any other method is a single point on those. This sort of step missed our check against measurements. Against 6 measured barriers to the desorption of H₂ from Si, Ge and diamond, and of HCl and HBr from Ge, with zero-point terms added and the lowest of our mechanisms for each, r²SCAN+rVV10 was off by 0.33 eV on average (15% of their mean size), and too high in 4. On the same structures the error was 0.34 eV (15%) in HSE06-D3(BJ), 0.43 eV (19%) in rev-vdW-DF2, 0.49 eV (21%) in RPBE. Of 8 differences over 0.3 eV between those cases, r²SCAN+rVV10 had the right sign in 8, and was off by 0.63 eV (39%) on average. Most of the references rest on desorption peaks with an assumed prefactor, and are uncertain by about 15%. The largest misses, on diamond, are each for one mechanism. RPBE has no dispersion term, so can put a state that dispersion binds, as it does a large adsorbed molecule, far too high. The methods' agreement is therefore also counted without it. A value “on a cluster” is a hybrid's on the slab, corrected to the named method on a cluster that is cut from it, and so isn't independent of that hybrid's."}, {"for": ["none"], "about": "Plane-wave PAW DFT on slabs in the DFT code, with no zero-point terms. A learned potential proposed the structures, r²SCAN+rVV10 converged them, and any other method is a single point on those. This sort of step missed our check against measurements. Against 6 measured barriers to the desorption of H₂ from Si, Ge and diamond, and of HCl and HBr from Ge, with zero-point terms added and the lowest of our mechanisms for each, r²SCAN+rVV10 was off by 0.33 eV on average (15% of their mean size), and too high in 4. On the same structures the error was 0.34 eV (15%) in HSE06-D3(BJ), 0.43 eV (19%) in rev-vdW-DF2, 0.49 eV (21%) in RPBE. Of 8 differences over 0.3 eV between those cases, r²SCAN+rVV10 had the right sign in 8, and was off by 0.63 eV (39%) on average. Most of the references rest on desorption peaks with an assumed prefactor, and are uncertain by about 15%. The largest misses, on diamond, are each for one mechanism. RPBE has no dispersion term, so can put a state that dispersion binds, as it does a large adsorbed molecule, far too high. The methods' agreement is therefore also counted without it."}], "members": [{"member": "H", "note": "No saddle was found.", "r²SCAN+rVV10": 2.55, "HSE06-D3(BJ)": 2.58, "rev-vdW-DF2": 2.1, "RPBE": 1.81, "ωB97M-V on a cluster": 2.65}, {"member": "none", "note": "No saddle was found.", "r²SCAN+rVV10": 1.97, "HSE06-D3(BJ)": 1.94, "rev-vdW-DF2": 1.64, "RPBE": 1.29}], "agreement": {"margin": 0.03, "all methods but RPBE and ωB97M-V on a cluster": {"on_each_member's_sign": {"agree": 2, "disagree": 0}, "on_each_pair's_order": {"agree": 1, "disagree": 0}}, "all methods": {"on_each_member's_sign": {"agree": 2, "disagree": 0}, "on_each_pair's_order": {"agree": 1, "disagree": 0}}, "HSE06-D3(BJ) against r²SCAN+rVV10": {"on_each_member's_sign": {"agree": 2, "disagree": 0}, "on_each_pair's_order": {"agree": 1, "disagree": 0}, "mean_difference": 0.0, "mean_absolute_difference_as_percent_of_the_mean_size": 1.3, "mean_absolute_difference_in_changes_between_members_as_percent_of_their_mean_size": 10.3}, "rev-vdW-DF2 against r²SCAN+rVV10": {"on_each_member's_sign": {"agree": 2, "disagree": 0}, "on_each_pair's_order": {"agree": 1, "disagree": 0}, "mean_difference": -0.39, "mean_absolute_difference_as_percent_of_the_mean_size": 17.3, "mean_absolute_difference_in_changes_between_members_as_percent_of_their_mean_size": 20.7}, "RPBE against r²SCAN+rVV10": {"on_each_member's_sign": {"agree": 2, "disagree": 0}, "on_each_pair's_order": {"agree": 1, "disagree": 0}, "mean_difference": -0.71, "mean_absolute_difference_as_percent_of_the_mean_size": 31.4, "mean_absolute_difference_in_changes_between_members_as_percent_of_their_mean_size": 10.3}}}, {"quantity": "the reaction energy, in eV", "methods_and_checks": [{"for": ["H"], "about": "Plane-wave PAW DFT on slabs in the DFT code, with no zero-point terms. A learned potential proposed the structures, r²SCAN+rVV10 converged them, and any other method is a single point on those. This sort of step missed our check against measurements. Against 6 measured barriers to the desorption of H₂ from Si, Ge and diamond, and of HCl and HBr from Ge, with zero-point terms added and the lowest of our mechanisms for each, r²SCAN+rVV10 was off by 0.33 eV on average (15% of their mean size), and too high in 4. On the same structures the error was 0.34 eV (15%) in HSE06-D3(BJ), 0.43 eV (19%) in rev-vdW-DF2, 0.49 eV (21%) in RPBE. Of 8 differences over 0.3 eV between those cases, r²SCAN+rVV10 had the right sign in 8, and was off by 0.63 eV (39%) on average. Most of the references rest on desorption peaks with an assumed prefactor, and are uncertain by about 15%. The largest misses, on diamond, are each for one mechanism. RPBE has no dispersion term, so can put a state that dispersion binds, as it does a large adsorbed molecule, far too high. The methods' agreement is therefore also counted without it. A value “on a cluster” is a hybrid's on the slab, corrected to the named method on a cluster that is cut from it, and so isn't independent of that hybrid's."}, {"for": ["none"], "about": "Plane-wave PAW DFT on slabs in the DFT code, with no zero-point terms. A learned potential proposed the structures, r²SCAN+rVV10 converged them, and any other method is a single point on those. This sort of step missed our check against measurements. Against 6 measured barriers to the desorption of H₂ from Si, Ge and diamond, and of HCl and HBr from Ge, with zero-point terms added and the lowest of our mechanisms for each, r²SCAN+rVV10 was off by 0.33 eV on average (15% of their mean size), and too high in 4. On the same structures the error was 0.34 eV (15%) in HSE06-D3(BJ), 0.43 eV (19%) in rev-vdW-DF2, 0.49 eV (21%) in RPBE. Of 8 differences over 0.3 eV between those cases, r²SCAN+rVV10 had the right sign in 8, and was off by 0.63 eV (39%) on average. Most of the references rest on desorption peaks with an assumed prefactor, and are uncertain by about 15%. The largest misses, on diamond, are each for one mechanism. RPBE has no dispersion term, so can put a state that dispersion binds, as it does a large adsorbed molecule, far too high. The methods' agreement is therefore also counted without it."}], "members": [{"member": "H", "r²SCAN+rVV10": 2.55, "HSE06-D3(BJ)": 2.58, "rev-vdW-DF2": 2.1, "RPBE": 1.81, "ωB97M-V on a cluster": 2.65}, {"member": "none", "r²SCAN+rVV10": 1.97, "HSE06-D3(BJ)": 1.94, "rev-vdW-DF2": 1.64, "RPBE": 1.29}], "agreement": {"margin": 0.03, "all methods but RPBE and ωB97M-V on a cluster": {"on_each_member's_sign": {"agree": 2, "disagree": 0}, "on_each_pair's_order": {"agree": 1, "disagree": 0}}, "all methods": {"on_each_member's_sign": {"agree": 2, "disagree": 0}, "on_each_pair's_order": {"agree": 1, "disagree": 0}}, "HSE06-D3(BJ) against r²SCAN+rVV10": {"on_each_member's_sign": {"agree": 2, "disagree": 0}, "on_each_pair's_order": {"agree": 1, "disagree": 0}, "mean_difference": 0.0, "mean_absolute_difference_as_percent_of_the_mean_size": 1.3, "mean_absolute_difference_in_changes_between_members_as_percent_of_their_mean_size": 10.3}, "rev-vdW-DF2 against r²SCAN+rVV10": {"on_each_member's_sign": {"agree": 2, "disagree": 0}, "on_each_pair's_order": {"agree": 1, "disagree": 0}, "mean_difference": -0.39, "mean_absolute_difference_as_percent_of_the_mean_size": 17.3, "mean_absolute_difference_in_changes_between_members_as_percent_of_their_mean_size": 20.7}, "RPBE against r²SCAN+rVV10": {"on_each_member's_sign": {"agree": 2, "disagree": 0}, "on_each_pair's_order": {"agree": 1, "disagree": 0}, "mean_difference": -0.71, "mean_absolute_difference_as_percent_of_the_mean_size": 31.4, "mean_absolute_difference_in_changes_between_members_as_percent_of_their_mean_size": 10.3}}}]}